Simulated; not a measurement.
{"formula": "CeRh2Ge2", "space_group": "I4/mmm", "property": "Bader charges", "method": {"name": "r²SCAN, with Bader's analysis of the density", "program": "our DFT code", "known_error": "In our tests on over 100 crystals, our DFT code's and VASP's mean charges of an element differed by 0.01 e in the median, and by about 0.3 e at most, in perchlorates, where our DFT code's match a calculation with all the electrons."}, "notes": ["A Bader charge is not an oxidation state: in a salt it's usually smaller, and in an alloy it also counts how the atoms share the space.", "Our own script averages the atoms' charges, and gives any maximum of the density on a bond between two like atoms of a non-metal or metalloid to those atoms.", "Electrons between the atoms, as in an electride, count as an atom's unless the density has a maximum there.", "The remaining notes are on the crystal's structure and ground state.", "r²SCAN leaves the 4f electron of trivalent Ce at the Fermi level, which can make an insulator a metal. A partly filled 4f shell has several states in r²SCAN, and a calculation can end in one that is up to 0.1 eV per atom above the lowest.", "r²SCAN can give a metal moments that are too large, or that the real one lacks, and can choose the wrong order."], "caution": "The crystal's structure or ground state is in some doubt; see the notes after the results.", "values": {"mean_charges_e": {"Ce": 1.56, "Rh": -0.64, "Ge": -0.14}, "mean_basin_volumes_Å3": {"Ce": 20.3, "Rh": 18.6, "Ge": 16.8}}, "structure": {"cell": {"a": 4.169, "c": 10.473}, "sites": [["Ce", "2a", 0, 0, 0], ["Rh", "4d", 0, 0.5, 0.25], ["Ge", "4e", 0, 0, 0.3745]], "relaxed_in": "r²SCAN", "starting_structure": "a calculated one from the Materials Project"}, "ground_state": {"method": "r²SCAN", "program": "our DFT code", "energy_above_hull_meV_per_atom": 0, "magnetic_order": "ferromagnetic", "kind_of_order_is_decided_in_this_method": false}, "notes_on_the_results": {"notes": ["The remaining notes are on the crystal's structure and ground state.", "Learned potentials relaxed some other structures of this formula and put them higher, and DFT didn't calculate them, so one may still be lower.", "The magnetic order is undecided, since the runs disagree on how the lowest states rank.", "The magnetic order is in doubt, since the runs that ranked the orders may have filled the orbitals differently."]}, "run_times": {"this_property": ["Our DFT code, r²SCAN single point with Bader charges (5 atoms, 972 k-points, spin-polarised): 1.9 min on 4 vCPUs (AMD EPYC)."]}}